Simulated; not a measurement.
{"formula": "Pr7AlBr12", "space_group": "R-3", "property": "relaxed structure and formation energy", "method": {"name": "r²SCAN+rVV10", "program": "our DFT code", "known_error": "On compounds with a large volume per atom in our tests, it missed measured formation enthalpies by 0.06 eV per atom and volumes by 1.7% on average. Its competing phases and elements may have used any of our builds. Put on one zero, their energies agreed within 0.13 meV per atom in nine of ten, but about one magnetic run in fifty ended in another state."}, "notes": ["A learned potential took the relaxation's first steps, and DFT finished it. No distortion of lower symmetry was looked for, except any that an order of spins or orbitals brings, so the crystal may be unstable against one.", "The hull is built from a list of measured and predicted phases of these elements, in the same method. Most of those were relaxed by a learned potential and then loosely by DFT, which in a few left the potential's cell as it was.", "The states at the Fermi level are averaged over about 0.1 eV.", "A label such as Pr1 counts that element's sites, in the structure's order.", "The formation energy is relative to double hcp Pr, fcc Al and solid Br₂.", "Our list of phases has no other structure of this formula, so none was compared.", "Pr is calculated as trivalent, with its 4f electrons held in the core, so their moment and levels are left out. Its PAW file is pslibrary's, regenerated with an added f projector that was set by agreement with VASP.", "Holding 4f in the core leaves false steps in formation energy from one lanthanide to the next. The energy above the hull mostly cancels these steps. A frozen 4f shell overstates the lanthanides' contraction."], "caution": "Some of these results are doubtful; see the notes after them.", "structure": {"cell": {"a": 15.208, "c": 10.098}, "sites": [["Pr", "3a", 0, 0, 0], ["Pr", "18f", 0.0515, 0.1738, 0.3343], ["Al", "3b", 0, 0, 0.5], ["Br", "18f", 0.0256, 0.5936, 0.1685], ["Br", "18f", 0.0544, 0.188, 0.8467]], "relaxed_in": "r²SCAN+rVV10", "before_relaxation": {"source": "a calculated one from the Alexandria database", "space_group": "R-3", "cell": {"a": 15.535, "c": 10.306}, "sites": [["Pr", "3a", 0, 0, 0], ["Pr", "18f", 0.0474, 0.1718, 0.339], ["Al", "3b", 0, 0, 0.5], ["Br", "18f", 0.0261, 0.5876, 0.1657], ["Br", "18f", 0.0492, 0.18, 0.8421]]}}, "values": {"formation_energy_eV_per_atom": -1.8, "energy_above_hull_meV_per_atom": 36, "band_gap_eV": 0.0, "states_at_fermi_level_per_eV_per_atom": 0.42, "unenhanced_sommerfeld_coefficient_mJ_per_K2_per_mol_of_atoms": 0.98, "density_g_per_cm3": 4.86, "volume_Å3_per_atom": 33.71, "magnetic_order_without_4f_moments": "none", "dimensions_of_bonding": 3, "is_polar": false, "nearest_neighbours_Å": {"Pr–Al": 2.89, "Pr–Br": 2.98}, "neighbours": {"Pr1": "6 Br at 2.98 Å [PrBr₆ octahedron, angles 84 to 96°]", "Pr2": "1 Al at 2.89 Å and 5 Br at 2.99 to 3.07 Å", "Al": "6 Pr at 2.89 Å [octahedron]", "Br1": "3 Pr (1 at 2.99, 1 at 3.02 and 1 at 3.06 Å)", "Br2": "3 Pr (1 at 2.98, 1 at 3.05 and 1 at 3.07 Å)"}, "lowest_mixture_of_other_formulas": [{"formula": "Pr2Br5", "space_group": "P2_1/m", "share_of_atoms": 0.525, "formation_energy_eV_per_atom": -2.112, "structure_is_from": "the Materials Project"}, {"formula": "Pr3AlBr3", "space_group": "Pm-3m", "share_of_atoms": 0.35, "formation_energy_eV_per_atom": -1.44, "structure_is_from": "Alexandria"}, {"formula": "Pr2Br3", "space_group": "C2/m", "share_of_atoms": 0.125, "formation_energy_eV_per_atom": -1.79, "structure_is_by_analogy": true}], "energy_above_that_mixture_meV_per_atom": 36}, "notes_on_the_results": {"notes": ["Through its 6 Br, Pr1 shares edges with 6 Pr. Through its 5 Br, Pr2 shares edges with 2 Pr, and corners with 6 Pr (Pr–Br–Pr 83 to 176°). That count leaves out Al.", "Weak moments appear on a coarse mesh of k-points, but not on the finest.", "In our runs, under 1% of the halogen-rich crystals that began from a measured structure were metals without moments. So the real crystal may distort, split its valences or take moments, and have a gap, though HSE06 seldom opened one in such a metal's own structure."]}, "run_times": {"relaxation_and_ground_state": ["The learned potential PET-OMat, first guess at the structure, which DFT may not use (20 atoms): 7 s on 4 vCPUs (Intel Xeon).", "Our DFT code, r²SCAN+rVV10 single point, 11 runs (spin-polarised): from 6 s to 75 s (both of those: 20 atoms, 3×3×3 k-mesh, light settings) on 16 vCPUs, summing to 5.2 min.", "Our DFT code, r²SCAN+rVV10 single point (20 atoms, 3×3×3 k-mesh, light settings): 22 s on 4 vCPUs (Intel Xeon).", "Our DFT code, r²SCAN+rVV10 relaxation, 2 runs (20 atoms, 4×4×4 k-mesh, spin-polarised, 9 steps): 1.7 to 2.8 min each on 16 vCPUs (Intel Xeon).", "Our DFT code, r²SCAN+rVV10 single point with band energies (20 atoms, 80 k-points, bands at 84 k-points): 46 s on 16 vCPUs (Intel Xeon).", "Together these used 2.8 vCPU-hours."]}}